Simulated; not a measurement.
{"material": "amorphous B₆₃Si₁₉Al₁₈ oxide", "family": "silicate glasses and oxynitrides", "design": {"base": "B", "second": "Si", "second_percent": 19, "third": "Al", "third_percent": 18, "fourth": null, "fourth_percent": 0, "nitrogen": 0}, "nominal_atomic_percent": {"Al": 6.94, "B": 24.28, "O": 61.46, "Si": 7.32}, "method": "One cell of this glass, which learned potentials quenched from the melt and DFT then relaxed. One cell's values scatter about the glass's. Springs kept the hot anions from pairing. So fast a quench leaves more disorder than a real glass has, and the composition may really crystallise or unmix. VASP then calculated the cells in r²SCAN+rVV10 at one k-point, without spin. A cell counts as relaxed if no force is over 0.15 eV/Å. A learned potential proposes how the ions follow a strain or a field, and directions in which it slides are pinned. That can leave one cell's modulus a fifth too high. The moduli are Voigt's averages, an upper bound. Neighbours are counted within 1.32 times the cation's usual distance to its three nearest anions, and their means are over the cations. The mean bond length averages each kind of bond's median. The formation energy is from the elements' crystals and molecules, whose runs had their own cutoff and k-meshes, with no correction. The electrons' responses are plain r²SCAN's. The spectrum is of independent electrons on a finer mesh, with the empty bands raised by HSE06's shift. Tauc's line is fitted where α is 30,000 to 200,000 per cm, and no gap is given where it ends well below the cells' lowest transitions. The index is at 633 nm, from ε∞ in a finite field, with that spectrum's dispersion.", "check_against_measurements": {"summary": "Against measurements on dense films and bulk glasses of oxides and oxynitrides, this method's mean error, and its root-mean-square error in a change, were: density 1% low and 5% (45 cases); Young's modulus 18% low and 21% (29 cases); index 1% high and 3% (34 cases); dielectric constant κ 3% low and 37% (76 cases); Tauc gap 13% low and 23% (31 cases, and 1 with no value). Over amorphous materials of all sorts, they were 1% high and 2% for 50 bond lengths, and 1% high and 13% for 53 coordination numbers. No formation energy or thermal conductivity was compared.", "properties": {"density": {"bar": "met", "least_change_taken_as_resolved": "12%"}, "Young's modulus": {"bar": "missed, with an error in a change of 21% (23% among films), against a bar of 11% and 64% for predicting no change", "least_change_taken_as_resolved": "26%"}, "refractive index": {"bar": "missed, with an error in a change of 4.1% among films, against a bar of 3.5% and 19% for predicting no change", "least_change_taken_as_resolved": "7%"}, "dielectric constant κ": {"bar": "missed, with an error in a change of 37% (45% among films), against a bar of 15% and 90% for predicting no change", "least_change_taken_as_resolved": "57%"}, "Tauc gap": {"bar": "missed, with an error in a change of 23%, against a bar of 9% and 39% for predicting no change", "least_change_taken_as_resolved": "26%"}, "mean bond length": {"bar": "missed, with an error in a change of 2.7% among films, against a bar of 2% and 22% for predicting no change", "least_change_taken_as_resolved": "4%"}, "mean coordination number": {"bar": "missed, with an error in a change of 13% (15% among films), against a bar of 10% and 69% for predicting no change", "least_change_taken_as_resolved": "17%"}}}, "atoms_in_the_cell": {"Al": 7, "B": 25, "O": 62, "Si": 7}, "density_g_per_cm3": 2.046, "mean_coordination": 3.436, "mean_bond_length_angstrom": 1.509, "formation_energy_ev_per_atom": -2.709, "failures": ["It gave no elastic constants. They came out unstable, which this method's noise can cause."], "structure_from_the_learned_potential": {"cubic_cell_side_angstrom": 11.109, "positions_angstrom": {"Al": [[9.631, 4.828, 4.978], [0.336, 2.298, 3.952], [1.96, 3.417, 1.261], [0.948, 5.86, 0.521], [3.134, 8.974, 1.444], [8.017, 4.196, 0.905], [5.48, 1.444, 6.867]], "B": [[5.451, 6.091, 3.153], [4.849, 7.006, 6.833], [7.944, 5.864, 8.366], [8.694, 2.869, 9.466], [3.142, 7.3, 3.725], [5.498, 10.596, 1.271], [3.841, 3.196, 8.238], [4.067, 0.303, 5.291], [6.747, 6.36, 10.477], [8.303, 9.034, 3.15], [6.356, 1.884, 1.907], [10.489, 0.148, 5.508], [9.069, 9.553, 0.96], [9.696, 5.167, 9.946], [5.389, 8.436, 0.102], [4.19, 9.759, 3.521], [2.752, 4.794, 9.85], [2.657, 6.288, 7.88], [0.262, 9.727, 9.049], [0.529, 1.658, 0.958], [10.546, 4.399, 2.421], [0.613, 9.557, 6.539], [8.337, 10.071, 5.352], [6.65, 5.368, 6.45], [7.804, 6.697, 3.719]], "O": [[8.096, 3.256, 8.334], [8.843, 10.296, 10.944], [3.128, 3.587, 7.1], [6.212, 0.614, 1.4], [0.695, 4.688, 1.87], [6.835, 5.963, 9.138], [3.435, 3.357, 2.09], [9.038, 3.91, 10.386], [6.54, 4.022, 6.35], [8.274, 10.11, 3.985], [4.406, 10.201, 2.112], [8.625, 7.802, 3.642], [10.312, 9.07, 1.296], [5.639, 4.804, 2.769], [3.967, 1.598, 5.742], [9.212, 5.816, 8.866], [1.782, 9.926, 0.965], [7.205, 2.737, 1.297], [1.325, 7.468, 1.024], [4.161, 6.495, 3.395], [10.731, 5.62, 10.599], [5.742, 9.778, 0.223], [7.802, 5.897, 7.005], [4.774, 2.214, 8.213], [0.571, 10.841, 6.063], [5.359, 9.291, 4.164], [4.003, 6.495, 7.755], [10.407, 1.099, 4.591], [10.584, 0.847, 0.666], [1.77, 6.601, 6.934], [4.176, 7.987, 0.493], [7.132, 5.575, 0.375], [6.317, 7.639, 10.638], [0.387, 8.84, 10.073], [8.212, 5.55, 4.266], [0.857, 2.041, 2.277], [8.056, 9.288, 1.824], [4.063, 3.826, 4.593], [10.528, 3.842, 3.7], [10.767, 10.948, 9.221], [9.372, 10.585, 6.025], [10.851, 5.982, 5.381], [2.218, 5.764, 9.065], [5.635, 6.193, 6.075], [5.598, 2.23, 3.019], [9.409, 4.668, 1.804], [0.757, 9.287, 7.862], [3.158, 8.644, 3.249], [1.649, 2.721, 5.003], [9.14, 3.476, 5.964], [4.91, 8.361, 6.648], [0.564, 8.529, 5.644], [3.516, 10.816, 4.267], [8.939, 1.587, 9.781], [2.333, 4.826, 0.052], [7.298, 9.472, 6.062], [1.274, 2.319, 0.056], [7.14, 1.592, 6.511], [6.503, 6.927, 3.294], [3.596, 3.814, 9.434], [2.067, 6.821, 4.37], [5.062, 10.861, 6.167]], "Si": [[9.808, 0.381, 10.424], [4.644, 3.555, 3.087], [3.071, 3.038, 5.57], [0.63, 8.879, 0.559], [5.744, 9.369, 5.716], [0.965, 6.956, 5.583], [7.827, 3.041, 6.73]]}}, "structure_relaxed_by_dft": {"cubic_cell_side_angstrom": 11.017, "positions_angstrom": {"Al": [[9.495, 4.793, 4.982], [0.284, 2.309, 3.935], [1.939, 3.401, 1.307], [1.005, 5.875, 0.573], [3.033, 8.862, 1.428], [7.94, 4.199, 0.884], [5.399, 1.372, 6.854]], "B": [[5.401, 6.017, 3.006], [4.857, 6.876, 6.669], [7.996, 5.832, 8.198], [8.613, 2.875, 9.388], [3.115, 7.197, 3.689], [5.443, 10.488, 1.231], [3.803, 3.143, 8.237], [3.98, 0.29, 5.256], [6.671, 6.316, 10.241], [8.175, 8.973, 3.154], [6.353, 1.848, 1.914], [10.408, 0.13, 5.481], [8.924, 9.483, 0.972], [9.702, 5.147, 9.871], [5.271, 8.369, 0.004], [4.134, 9.654, 3.49], [2.829, 4.795, 9.87], [2.688, 6.169, 7.805], [0.261, 9.642, 8.989], [0.503, 1.668, 0.938], [10.417, 4.438, 2.415], [0.663, 9.474, 6.504], [8.234, 9.979, 5.365], [6.763, 5.372, 6.235], [7.704, 6.639, 3.654]], "O": [[7.99, 3.286, 8.277], [8.725, 10.2, 10.841], [3.062, 3.531, 7.11], [6.172, 0.588, 1.388], [0.684, 4.7, 1.902], [6.839, 5.981, 8.889], [3.405, 3.22, 2.137], [9.042, 3.886, 10.307], [6.517, 4.033, 6.24], [8.137, 10.041, 3.998], [4.376, 10.056, 2.084], [8.525, 7.743, 3.647], [10.17, 9.019, 1.351], [5.597, 4.717, 2.671], [3.891, 1.58, 5.718], [9.224, 5.784, 8.784], [1.737, 9.936, 0.994], [7.199, 2.708, 1.301], [1.353, 7.495, 1.103], [4.113, 6.415, 3.251], [10.734, 5.613, 10.525], [5.642, 9.709, 0.139], [7.95, 5.814, 6.83], [4.729, 2.157, 8.197], [0.597, 10.763, 6.033], [5.279, 9.164, 4.167], [4.005, 6.166, 7.426], [10.303, 1.067, 4.549], [10.475, 0.848, 0.635], [1.672, 6.476, 6.991], [4.062, 7.922, 0.414], [7.033, 5.498, 0.219], [6.177, 7.569, 10.416], [0.35, 8.781, 10.042], [8.054, 5.491, 4.262], [0.808, 2.055, 2.263], [7.903, 9.219, 1.827], [4.06, 3.811, 4.604], [10.362, 3.829, 3.666], [10.65, 10.857, 9.116], [9.306, 10.456, 6.018], [10.737, 5.937, 5.329], [2.4, 5.831, 9.104], [5.816, 6.298, 5.89], [5.618, 2.178, 3.057], [9.298, 4.769, 1.786], [0.809, 9.195, 7.83], [3.081, 8.545, 3.234], [1.602, 2.764, 4.966], [9.087, 3.383, 5.923], [4.777, 8.25, 6.641], [0.629, 8.453, 5.604], [3.457, 10.732, 4.209], [8.811, 1.581, 9.681], [2.395, 4.835, 0.164], [7.196, 9.386, 6.084], [1.258, 2.349, 0.051], [7.047, 1.556, 6.477], [6.453, 6.863, 3.1], [3.578, 3.751, 9.442], [2.13, 6.681, 4.438], [4.951, 10.737, 6.156]], "Si": [[9.682, 0.381, 10.313], [4.63, 3.477, 3.101], [3.025, 3.038, 5.561], [0.585, 8.882, 0.617], [5.645, 9.252, 5.724], [0.971, 6.864, 5.588], [7.745, 3.002, 6.675]]}}, "run_times": ["melt and quench on the learned potential PET-MAD-S 1.6 (with VASP's single points, to correct its pressure), 6 runs (96 to 104 atoms): 7,959 to 12,277 s each on 4 vCPUs (AMD EPYC).", "r²SCAN+rVV10 relaxation in VASP, 6 runs (96 to 104 atoms): 219 to 1,748 s each on 16 vCPUs (AMD EPYC, Intel Xeon).", "r²SCAN response to a field in VASP, 4 runs (96 to 104 atoms): 715 to 1,468 s each on 16 vCPUs (AMD EPYC, Intel Xeon).", "r²SCAN response to a field in VASP (again, by damped steps, as the Born charges had missed their sum rule), 3 runs (96 to 104 atoms): 1,611 to 2,609 s each on 16 vCPUs (AMD EPYC).", "r²SCAN+rVV10 force constants in VASP, 4 runs (96 to 104 atoms): 628 to 853 s each on 16 vCPUs (AMD EPYC).", "r²SCAN+rVV10 elastic constants in VASP, with no result, 2 runs: 891 to 1,021 s each on 16 vCPUs (AMD EPYC).", "HSE06 levels in VASP, 4 runs (96 to 104 atoms): 135 to 267 s each on 16 vCPUs (AMD EPYC).", "r²SCAN optical spectrum in VASP, 4 runs (96 to 104 atoms): 331 to 729 s each on 16 vCPUs (AMD EPYC, Intel Xeon).", "r²SCAN+rVV10 elastic constants in VASP, 4 runs (96 to 104 atoms): 930 to 1,489 s each on 16 vCPUs (AMD EPYC, Intel Xeon)."]}